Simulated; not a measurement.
{"reaction": "PtF6 → PtF5 + F", "what": "Loss of F from platinum hexafluoride as a radical, in the gas", "about": "Each species is calculated as one uncharged molecule in vacuum, in its lowest form found, whatever its form in a real solid, liquid or vapour. Molecules are chosen to fill series, and some have never been made.", "series": ["Loss of F from MF6 as a radical, in the gas", "Loss of F from PtFₙ as a radical, in the gas"], "method": {"program": "The DFT code, in Gaussian basis sets, with all electrons and scalar relativity (X2C).", "structures": "Shapes, conformers and spins were searched with the learned potential OrbMol-v2. The lowest few of each spin were then relaxed in PBE0-D3(BJ), which also gave the harmonic vibrations. That used x2c-TZVPPall on C and H, and the energies' basis on other atoms.", "energies": "Single points on those structures, each with a search for lower electronic states, in x2c-TZVPPall (quadruple zeta from K on) with added diffuse functions, and with no counterpoise correction. Open shells are unrestricted, and so is a singlet where that lowers it. Each species has the spin that is lowest in ωB97M-V, which is the main method. ωB97M(2) is a double hybrid. Its second-order term can fail badly for a partly filled d shell, above all in the first row.", "CCSD(T)": "On restricted Hartree–Fock orbitals, in x2c-TZVPPall, plus MP2's change on going to x2c-QZVPPall with added diffuse functions. Hf to Hg instead have cc-pwCVTZ-PP and cc-pwCVQZ-PP, with core potentials. The valence is correlated, with any shells just under it, and the rest is frozen. It isn't extrapolated to a complete basis. Where CCSD(T)'s reference wasn't Hartree–Fock's lowest determinant, both runs of MP2 kept that reference, by maximum overlap. ", "thermal_terms": "An ideal gas at 1 bar, of rigid rotors with PBE0-D3(BJ)'s unscaled harmonic vibrations. The entropy of modes under about 100 cm⁻¹ is damped by Grimme's formula. Only one conformer counts, so entropies and free energies of floppy molecules are rough. All the methods share these terms, and the spin–orbit shift.", "charges_and_bond_orders": "Intrinsic charges and spin populations come from the DFT code's own form of intrinsic atomic orbitals, and bond orders are Wiberg–Mayer indices in similar orbitals.", "spin_orbit_coupling": "Its shift is that of self-consistent two-component PBE0, in a triple-zeta basis with spin–orbit core potentials on heavy atoms. A light degenerate radical has its first-order lowering instead, and a free F, Cl or Br atom has its hydride's shift plus that lowering (an atom's from the DFT code's built-in PBE atom)."}, "check_against_measurements": "This reaction counts as unchecked, as the check had too few cases like it. On 30 measured transition metals' bond enthalpies (nearly all to F, Cl or methyl, and none of them to Zr or Hf), ωB97M-V is off by a mean of 18 kJ/mol (4.8%), and passes the marks that were set beforehand.", "check_of_the_search": "Of 139 random reactions that were searched again, with 2.5 times the effort and other random starts, 0 of 263 species and 2 of 32 saddles came out over 4 kJ/mol lower. The largest fall in a barrier was 41 kJ/mol (13%). The reaction enthalpies moved by a mean of 0.1 kJ/mol (0.04%). That leaves out 1 whose repeat hadn't ended.", "doubts": ["Some of these results are doubtful; see the notes after them."], "products_less_reactants": {"enthalpy_at_298_K_kJ_per_mol": {"ωB97M-V": 183.4, "PBE0-D3(BJ)": 210.2, "r²SCAN-D4": 271.7, "ωB97M(2)": 201.2, "CCSD(T)": 183.8}, "agreement": "The 5 values agree on its sign. They span 88 kJ/mol, or 48% of ωB97M-V's.", "its_parts_kJ_per_mol": {"ωB97M-V electronic energy": 186.4, "spin–orbit shift": 1.0, "PBE0-D3(BJ) zero-point energy": -8.8, "heating to 298 K": 4.7}, "PBE0-D3(BJ)_entropy_at_298_K_J_per_mol_K": 170, "ωB97M-V_Gibbs_energy_at_1_bar_kJ_per_mol": {"298 K": 133, "500 K": 99, "700 K": 66}, "D3(BJ)_dispersion's_part_of_PBE0's_value_kJ_per_mol": 2.6}, "the_broken_bond_in_PBE0-D3(BJ)": {"ligand": "F", "distances_Å": {"Pt–F": 1.853}, "bond_order": 0.61, "relaxed_force_constant_N_per_m": 483, "ligand's_intrinsic_charge_e": -0.42, "ligand's_Bader_charge_e": -0.44, "electronic_energy_to_part_the_unrelaxed_fragments_kJ_per_mol": 222, "their_relaxation_afterwards_kJ_per_mol": {"the rest": -7, "the ligand": 0}}, "ceilings_on_the_rate": {"method": "A rough ceiling, as no path was searched: the equilibrium constant, times the rate at which the two products would rejoin if every collision of hard spheres 5 Å across did so, and at most kT/h. A barrier to rejoining, a change of spin or the need to line up makes the real rate lower, perhaps by powers of ten. It's the forward rate alone, in the high-pressure limit, so a small molecule at a reactor's pressure can be far slower, and a surface far faster. The rates aren't checked against measurements, and an error of 10 kJ/mol changes one 8-fold at 300 °C. The methods share their entropies, whose error can be tenfold too, and isn't in the spread.", "200 °C": {"log10_of_the_rate_per_s": {"ωB97M-V": -1.5, "PBE0-D3(BJ)": -4.4, "r²SCAN-D4": -11.2, "ωB97M(2)": -3.4, "CCSD(T)": -1.5}, "spread_across_methods_in_powers_of_ten": 9.8, "in_ωB97M-V": {"set_by": "the products' parting", "ΔH_kJ_per_mol": 183, "log10_of_the_prefactor_of_exp(−ΔH/RT)_per_s": 18.8}}, "300 °C": {"log10_of_the_rate_per_s": {"ωB97M-V": 2.0, "PBE0-D3(BJ)": -0.4, "r²SCAN-D4": -6.0, "ωB97M(2)": 0.4, "CCSD(T)": 2.0}, "spread_across_methods_in_powers_of_ten": 8.1, "in_ωB97M-V": {"set_by": "the products' parting", "ΔH_kJ_per_mol": 183, "log10_of_the_prefactor_of_exp(−ΔH/RT)_per_s": 18.7}}, "400 °C": {"log10_of_the_rate_per_s": {"ωB97M-V": 4.4, "PBE0-D3(BJ)": 2.3, "r²SCAN-D4": -2.4, "ωB97M(2)": 3.0, "CCSD(T)": 4.4}, "spread_across_methods_in_powers_of_ten": 6.9, "in_ωB97M-V": {"set_by": "the products' parting", "ΔH_kJ_per_mol": 182, "log10_of_the_prefactor_of_exp(−ΔH/RT)_per_s": 18.5}}}, "species": [{"species": "PtF6", "name": "platinum hexafluoride", "formula": "F6Pt", "spin": "triplet", "⟨S²⟩_in_ωB97M-V": 2.005, "spins_tried": ["singlet", "triplet", "quintet"], "electronic_energies_of_other_low_spins_over_this_one_kJ_per_mol": {"broken-symmetry singlet (a mixture of spins, with ⟨S²⟩ = 1.00 in ωB97M-V)": {"ωB97M-V": 18.3, "PBE0-D3(BJ)": 16.8, "r²SCAN-D4": 14.2, "ωB97M(2)": 17.2}}, "starts_relaxed": {"by the learned potential": 40, "by DFT, until clearly higher": 14}, "in_PBE0-D3(BJ)": {"bonds_to_the_centre": [{"ligand": "F", "count": 2, "distances_Å": {"Pt–F": 1.824}, "bond_order": 0.65, "relaxed_force_constant_N_per_m": 506, "ligand's_intrinsic_charge_e": -0.38}, {"ligand": "F", "count": 4, "distances_Å": {"Pt–F": 1.853}, "bond_order": 0.61, "relaxed_force_constant_N_per_m": 483, "ligand's_intrinsic_charge_e": -0.42}], "angles_degrees": {"F–Pt–F": [90, 180]}, "centre's_charge_e": {"intrinsic": 2.44, "Bader": 2.61}, "centre's_intrinsic_spin_population": 0.96, "dipole_moment_D": 0.0, "highest_filled_level_eV": -11.02, "orbital_gap_eV": 2.51, "zero_point_energy_kJ_per_mol": 38.2, "entropy_at_298_K_J_per_mol_K": 347, "strongest_harmonic_infrared_bands_[cm⁻¹,km/mol]": [[233, 8], [255, 20], [302, 14], [714, 230], [737, 151]], "atoms_Å": "Pt 0.000 0.000 0.000; F -0.360 1.774 0.231; F -0.586 -0.343 1.724; F 0.359 -1.774 -0.230; F 0.587 0.343 -1.724; F 1.719 0.266 0.637; F -1.719 -0.265 -0.637"}}, {"species": "PtF5", "name": "platinum pentafluoride", "formula": "F5Pt", "spin": "doublet", "⟨S²⟩_in_ωB97M-V": 0.753, "spins_tried": ["doublet", "quartet", "sextet"], "starts_relaxed": {"by the learned potential": 30, "by DFT, until clearly higher": 15}, "in_PBE0-D3(BJ)": {"bonds_to_the_centre": [{"ligand": "F", "count": 4, "distances_Å": {"Pt–F": 1.855}, "bond_order": 0.6, "relaxed_force_constant_N_per_m": 479, "ligand's_intrinsic_charge_e": -0.47}, {"ligand": "F", "count": 1, "distances_Å": {"Pt–F": 1.841}, "bond_order": 0.8, "relaxed_force_constant_N_per_m": 517, "ligand's_intrinsic_charge_e": -0.33}], "angles_degrees": {"F–Pt–F": [90, 92, 176]}, "centre's_charge_e": {"intrinsic": 2.2, "Bader": 2.3}, "centre's_intrinsic_spin_population": 0.55, "dipole_moment_D": 1.6, "highest_filled_level_eV": -10.71, "orbital_gap_eV": 3.07, "zero_point_energy_kJ_per_mol": 29.4, "entropy_at_298_K_J_per_mol_K": 359, "strongest_harmonic_infrared_bands_[cm⁻¹,km/mol]": [[235, 28], [275, 10], [692, 1], [703, 334], [718, 5]], "atoms_Å": "Pt 0.000 0.000 0.000; F -0.159 -0.976 -1.570; F -0.775 -1.396 0.944; F 1.698 -0.642 0.309; F 0.646 1.445 -0.967; F 0.030 1.024 1.547"}}, {"species": "F", "name": "fluorine atom", "formula": "F", "smiles": "[F]", "spin": "doublet", "⟨S²⟩_in_ωB97M-V": 0.752}], "notes_on_the_results": {"doubts": ["PtF6 has a degenerate ground state, whose spin–orbit lowering (about 36 kJ/mol to first order) is treated only roughly, and may be missed in part or wholly. Every method shares that error.", "The DFT code warned of PtF6 in CCSD(T) (reference not lowest), so that method's value is less sure."]}, "run_times": ["search over shapes, conformers and spins, with the learned potential OrbMol-v2, 2 runs (6 to 7 atoms): 36 to 39 s each on 4 vCPUs (AMD EPYC).", "PBE0-D3(BJ) relaxations and vibrations, in the DFT code, 3 runs (1 to 7 atoms): 4 to 8,433 s each on 4 vCPUs (AMD EPYC).", "single points in four functionals, with PBE0's charges and bond orders, in the DFT code, 4 runs (1 to 7 atoms): 3 to 613 s each on 4 vCPUs (AMD EPYC).", "PBE0 single points without and with spin–orbit coupling, in the DFT code, 3 runs (2 to 7 atoms): 3 to 117 s each on 4 vCPUs (AMD EPYC).", "CCSD(T) in a triple-zeta basis, and MP2 in a quadruple-zeta one, in the DFT code, 3 runs (6 to 7 atoms): 815 to 2,258 s each on 16 vCPUs (AMD EPYC).", "CCSD(T) in a triple-zeta basis, and MP2 in a quadruple-zeta one, in the DFT code (1 atoms): 4 s on 4 vCPUs (AMD EPYC).", "PBE0-D3(BJ) single points of the two unrelaxed fragments, in the DFT code (6 atoms): 34 s on 4 vCPUs (AMD EPYC)."]}